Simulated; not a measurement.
{"material": "amorphous Hf₀.₈In₀.₂O₁.₉ on GaN", "family": "amorphous insulators on GaN and silicon carbide", "design": {"channel": "GaN", "host": "Hf", "guest": "In", "share": 0.2, "nitrogen": 0}, "what": "one cell of amorphous Hf₀.₈In₀.₂O₁.₉", "formula": "Hf32In8O76", "method": "Quenched from the melt with the learned potential PET-MAD, which also gave the vibrations, and relaxed with its cell in r²SCAN (our DFT code). The gap with vibrations is from one snapshot, so its difference from the gap at rest is noisy. A gap is at Γ. It passes over one filled level for every 20 anions, and up to as many empty ones that are spread over fewer than ten atoms. The optical permittivity is from r²SCAN in VASP.", "check_against_measurements": {"summary": "Barriers for holes were compared with 18 photoemission values from three groups, mostly of simple oxides on GaN. A change of insulator within one group's values was 0.63 eV off, against 1.03 eV for predicting no change, but among the metal oxides alone it was hardly better than predicting no change. Barriers for electrons failed the same check (1.6 eV off, no better than no change), and oxynitrides, the interface's own dipole and the other properties are unchecked.", "properties": {"barrier for holes": {"bar": "missed, with an error in a change of 0.63 eV, where 0.5 was allowed and predicting no change gives 1.03", "least_change_taken_as_resolved": "0.65 eV"}}, "failed": {"barrier for electrons": "an error in a change of 1.63 eV, against a bar of 0.50 and 1.60 for predicting no change"}}, "known_limit": "Against 12 measured cases on GaN and SiC, ten of this method's conduction edges were within about 0.8 eV, as often high as low. MgO's was about 3 eV too low, and that of an oxide of Al and Ti 1.5 eV too high. So a change in the barrier for electrons between insulators was no better than predicting none.", "caveats": ["By our own rule, a cell is partly crystallised if its cations' strongest Bragg peak is over half a perfect crystal's. Glassy ones have 0.15 to 0.4 of it, and some lie between.", "The hybrid's gaps of these glasses can miss those of real films by about 2 eV either way. Silica's is 9.9 eV against a measured 8.9 (Afanas'ev and Stesmans, 2000), and MgO's barriers on GaN are 2.3 eV for holes and 0.1 for electrons, against a measured 1.2 and 2.8 (Supardan and colleagues, 2019)."], "quench_ps": 14.1, "partly_crystallised": false, "density_g_cm3": 8.641, "optical_permittivity_zz": 4.164, "gap_ev": {"r2scan": 3.59, "hse06": 4.636, "dielectric_dependent_pbe0": 5.289, "dielectric_dependent_pbe0_with_vibrations": 4.981}, "cations": {"Hf": {"anions_around": 6.594, "median_bond_angstrom": 2.119}, "In": {"anions_around": 5.125, "median_bond_angstrom": 2.117}}, "largest_force_left_ev_angstrom": 0.051, "structure_from_learned_potential": {"lattice_angstrom": [[11.462, 0.0, 0.0], [0.0, 11.462, 0.0], [0.0, 0.0, 11.462]], "sites_fractional": [["O", 0.9158, 0.2496, 0.2479], ["O", 0.401, 0.3501, 0.5688], ["O", 0.7745, 0.4346, 0.29], ["O", 0.4585, 0.4466, 0.913], ["Hf", 0.1576, 0.583, 0.3745], ["O", 0.5249, 0.7768, 0.5677], ["O", 0.2165, 0.6207, 0.5585], ["Hf", 0.0746, 0.322, 0.9487], ["In", 0.0701, 0.8825, 0.2598], ["Hf", 0.3325, 0.8982, 0.0615], ["O", 0.6432, 0.3506, 0.0511], ["Hf", 0.8898, 0.6911, 0.5282], ["Hf", 0.9475, 0.9628, 0.5003], ["O", 0.4877, 0.5487, 0.552], ["Hf", 0.0875, 0.3223, 0.3088], ["O", 0.3317, 0.8452, 0.687], ["Hf", 0.7628, 0.4941, 0.7], ["In", 0.516, 0.9125, 0.251], ["Hf", 0.6073, 0.6577, 0.4703], ["Hf", 0.0023, 0.7993, 0.7833], ["O", 0.3908, 0.6461, 0.7374], ["O", 0.8412, 0.3884, 0.5796], ["O", 0.4431, 0.0525, 0.336], ["O", 0.787, 0.8572, 0.512], ["Hf", 0.4069, 0.4424, 0.4253], ["Hf", 0.7767, 0.849, 0.3352], ["O", 0.7244, 0.6334, 0.6004], ["O", 0.2521, 0.3052, 0.9245], ["O", 0.6846, 0.9762, 0.2473], ["O", 0.2675, 0.0482, 0.9772], ["O", 0.9397, 0.3873, 0.0337], ["Hf", 0.8153, 0.0785, 0.1898], ["O", 0.4184, 0.8322, 0.9201], ["O", 0.6206, 0.3823, 0.69], ["O", 0.2872, 0.1289, 0.5405], ["O", 0.145, 0.7218, 0.2573], ["In", 0.8598, 0.8265, 0.0331], ["Hf", 0.1532, 0.6539, 0.0889], ["O", 0.1918, 0.8066, 0.0108], ["O", 0.2321, 0.4159, 0.3965], ["O", 0.5587, 0.5497, 0.3263], ["O", 0.6028, 0.5734, 0.7954], ["O", 0.2478, 0.1349, 0.767], ["O", 0.8018, 0.2086, 0.7355], ["O", 0.2337, 0.982, 0.2016], ["Hf", 0.1133, 0.055, 0.8679], ["O", 0.824, 0.1857, 0.048], ["O", 0.7032, 0.2171, 0.5097], ["O", 0.4923, 0.9826, 0.0807], ["O", 0.8791, 0.723, 0.8842], ["O", 0.124, 0.6661, 0.7908], ["O", 0.7847, 0.5292, 0.0782], ["In", 0.5283, 0.286, 0.1773], ["Hf", 0.581, 0.9658, 0.9263], ["O", 0.434, 0.4421, 0.1492], ["O", 0.022, 0.5776, 0.4958], ["In", 0.5529, 0.74, 0.7447], ["O", 0.5788, 0.6182, 0.0995], ["O", 0.2046, 0.1812, 0.3032], ["O", 0.3535, 0.6234, 0.3792], ["O", 0.7463, 0.9735, 0.0143], ["Hf", 0.4518, 0.4669, 0.7254], ["Hf", 0.6222, 0.5055, 0.966], ["O", 0.0132, 0.439, 0.8156], ["Hf", 0.6257, 0.2081, 0.6978], ["O", 0.4478, 0.0344, 0.826], ["O", 0.0233, 0.2045, 0.8157], ["O", 0.2726, 0.4466, 0.728], ["O", 0.9832, 0.6734, 0.0665], ["O", 0.7816, 0.4778, 0.8721], ["O", 0.3973, 0.7862, 0.1829], ["O", 0.9797, 0.2714, 0.453], ["O", 0.0804, 0.1456, 0.0206], ["O", 0.4844, 0.3038, 0.3517], ["Hf", 0.2672, 0.0344, 0.3931], ["Hf", 0.0966, 0.5288, 0.6691], ["Hf", 0.2675, 0.2798, 0.6559], ["Hf", 0.4282, 0.6148, 0.2107], ["O", 0.774, 0.6537, 0.3878], ["O", 0.639, 0.1241, 0.8592], ["Hf", 0.2253, 0.1572, 0.1276], ["In", 0.5603, 0.1532, 0.4251], ["O", 0.2621, 0.5515, 0.1839], ["Hf", 0.3083, 0.4513, 0.0225], ["O", 0.8608, 0.026, 0.3613], ["Hf", 0.9322, 0.5483, 0.9468], ["O", 0.532, 0.0927, 0.5983], ["O", 0.9495, 0.8034, 0.3807], ["O", 0.4415, 0.2682, 0.7617], ["Hf", 0.3808, 0.1776, 0.8978], ["In", 0.8247, 0.1028, 0.8871], ["O", 0.123, 0.5012, 0.9947], ["Hf", 0.8154, 0.3033, 0.4031], ["O", 0.3179, 0.8752, 0.454], ["O", 0.9841, 0.823, 0.6152], ["O", 0.153, 0.8907, 0.8105], ["O", 0.1606, 0.3214, 0.1349], ["O", 0.9248, 0.6045, 0.6894], ["O", 0.78, 0.7536, 0.1802], ["O", 0.9387, 0.9461, 0.1539], ["Hf", 0.3496, 0.7336, 0.5483], ["O", 0.6014, 0.7804, 0.3394], ["O", 0.6942, 0.2149, 0.2551], ["O", 0.3941, 0.21, 0.0788], ["Hf", 0.7147, 0.5981, 0.2236], ["Hf", 0.8054, 0.3445, 0.1306], ["Hf", 0.9544, 0.2533, 0.6451], ["O", 0.6538, 0.851, 0.8268], ["O", 0.9745, 0.087, 0.6129], ["O", 0.3086, 0.6206, 0.9752], ["In", 0.3759, 0.0146, 0.6582], ["O", 0.1082, 0.3457, 0.6247], ["O", 0.1002, 0.98, 0.4124], ["O", 0.9518, 0.9661, 0.8638], ["O", 0.046, 0.4845, 0.2833], ["Hf", 0.2814, 0.7496, 0.8399]]}, "structure_after_r2scan": {"lattice_angstrom": [[11.457, -0.05, 0.127], [-0.05, 11.474, 0.178], [0.127, 0.178, 11.475]], "sites_fractional": [["O", 0.9144, 0.253, 0.2526], ["O", 0.3999, 0.3508, 0.5693], ["O", 0.7745, 0.4366, 0.2885], ["O", 0.4592, 0.4423, 0.9151], ["Hf", 0.1603, 0.5815, 0.3729], ["O", 0.5228, 0.7771, 0.5492], ["O", 0.2201, 0.6126, 0.5573], ["Hf", 0.0757, 0.3234, 0.9496], ["In", 0.0758, 0.8839, 0.2632], ["Hf", 0.3314, 0.8987, 0.0627], ["O", 0.6438, 0.3513, 0.0539], ["Hf", 0.8885, 0.6907, 0.5276], ["Hf", 0.9454, 0.9624, 0.5049], ["O", 0.4884, 0.5479, 0.5501], ["Hf", 0.0929, 0.3225, 0.3127], ["O", 0.3335, 0.8426, 0.6814], ["Hf", 0.762, 0.4932, 0.7007], ["In", 0.5212, 0.9158, 0.2458], ["Hf", 0.6085, 0.6565, 0.4623], ["Hf", 0.0097, 0.8075, 0.7851], ["O", 0.3946, 0.6454, 0.7364], ["O", 0.8411, 0.3873, 0.5797], ["O", 0.4459, 0.0483, 0.3396], ["O", 0.7853, 0.8503, 0.506], ["Hf", 0.4091, 0.4421, 0.424], ["Hf", 0.7856, 0.8487, 0.3266], ["O", 0.7193, 0.6324, 0.5988], ["O", 0.2545, 0.2995, 0.9353], ["O", 0.6913, 0.9788, 0.2431], ["O", 0.2669, 0.0509, 0.9813], ["O", 0.9402, 0.3872, 0.0347], ["Hf", 0.8243, 0.0901, 0.2075], ["O", 0.4193, 0.8321, 0.9209], ["O", 0.6192, 0.383, 0.6887], ["O", 0.2815, 0.1263, 0.5413], ["O", 0.1427, 0.72, 0.2536], ["In", 0.8666, 0.8338, 0.0277], ["Hf", 0.1527, 0.6506, 0.0881], ["O", 0.1949, 0.8046, 0.0082], ["O", 0.2334, 0.4126, 0.3966], ["O", 0.5585, 0.5489, 0.3236], ["O", 0.6043, 0.5727, 0.7945], ["O", 0.2473, 0.1404, 0.7713], ["O", 0.7972, 0.2061, 0.7398], ["O", 0.2331, 0.9816, 0.2026], ["Hf", 0.1144, 0.0582, 0.8752], ["O", 0.8208, 0.1833, 0.0543], ["O", 0.7018, 0.2207, 0.5134], ["O", 0.491, 0.9822, 0.0749], ["O", 0.882, 0.7248, 0.8799], ["O", 0.1247, 0.6708, 0.7871], ["O", 0.7846, 0.53, 0.0752], ["In", 0.5265, 0.2849, 0.1811], ["Hf", 0.5749, 0.9581, 0.9146], ["O", 0.4339, 0.4417, 0.1524], ["O", 0.0244, 0.583, 0.4949], ["In", 0.5632, 0.7354, 0.7238], ["O", 0.5808, 0.6199, 0.0959], ["O", 0.2056, 0.1789, 0.3033], ["O", 0.3545, 0.6218, 0.3761], ["O", 0.738, 0.9589, 0.9899], ["Hf", 0.4511, 0.4657, 0.7255], ["Hf", 0.6212, 0.5061, 0.9663], ["O", 0.0163, 0.4414, 0.8197], ["Hf", 0.6192, 0.209, 0.6983], ["O", 0.4389, 0.0339, 0.825], ["O", 0.0219, 0.2055, 0.8188], ["O", 0.2713, 0.4422, 0.7323], ["O", 0.9847, 0.6718, 0.0606], ["O", 0.7811, 0.4769, 0.8726], ["O", 0.3989, 0.7878, 0.1838], ["O", 0.9801, 0.2678, 0.4567], ["O", 0.0783, 0.1472, 0.0267], ["O", 0.4825, 0.3015, 0.3552], ["Hf", 0.2675, 0.0343, 0.3964], ["Hf", 0.0952, 0.5289, 0.6693], ["Hf", 0.2642, 0.2817, 0.6568], ["Hf", 0.4287, 0.6164, 0.2071], ["O", 0.7779, 0.6517, 0.3842], ["O", 0.6224, 0.1318, 0.8661], ["Hf", 0.2251, 0.1597, 0.1275], ["In", 0.5637, 0.1515, 0.425], ["O", 0.2623, 0.5515, 0.1858], ["Hf", 0.3085, 0.4484, 0.0271], ["O", 0.8585, 0.032, 0.3726], ["Hf", 0.9321, 0.5497, 0.9446], ["O", 0.5267, 0.0964, 0.5998], ["O", 0.954, 0.8056, 0.3833], ["O", 0.4404, 0.2702, 0.7609], ["Hf", 0.3886, 0.1781, 0.9022], ["In", 0.8155, 0.104, 0.8943], ["O", 0.1272, 0.4992, 0.995], ["Hf", 0.8172, 0.3106, 0.4103], ["O", 0.3052, 0.8682, 0.4472], ["O", 0.9793, 0.8206, 0.6189], ["O", 0.16, 0.8995, 0.8089], ["O", 0.1617, 0.3233, 0.1387], ["O", 0.9205, 0.5944, 0.6863], ["O", 0.7885, 0.7529, 0.1753], ["O", 0.9292, 0.9442, 0.1684], ["Hf", 0.3478, 0.7326, 0.545], ["O", 0.6083, 0.7761, 0.3247], ["O", 0.6927, 0.2167, 0.2638], ["O", 0.397, 0.2081, 0.084], ["Hf", 0.7166, 0.6002, 0.2202], ["Hf", 0.8036, 0.3465, 0.1323], ["Hf", 0.9527, 0.2485, 0.6467], ["O", 0.6437, 0.8661, 0.7923], ["O", 0.9712, 0.0821, 0.62], ["O", 0.3119, 0.6194, 0.9763], ["In", 0.3684, 0.0169, 0.6634], ["O", 0.105, 0.3479, 0.6258], ["O", 0.0973, 0.9836, 0.4153], ["O", 0.9563, 0.9637, 0.8796], ["O", 0.0475, 0.4836, 0.2874], ["Hf", 0.2868, 0.7494, 0.8394]]}, "run_times": ["r²SCAN and HSE06 on the channel's crystal in our DFT code (4 atoms): 11 s on 16 vCPUs (Intel Xeon).", "melt, quench and vibrations of the glass with PET-MAD, 6 runs (116 atoms): 917 to 993 s each on 4 vCPUs (Intel Xeon).", "r²SCAN relaxation of the glass in our DFT code, 6 runs (116 atoms): 308 to 1,742 s each on 16 vCPUs (AMD EPYC, Intel Xeon).", "levels of the glass in our DFT code, once with HSE06 and twice with dielectric-dependent PBE0, 6 runs (116 atoms): 641 to 808 s each on 16 vCPUs (AMD EPYC).", "melt and quench of the insulator on the channel with PET-MAD, 10 runs (293 atoms): 1,202 to 4,118 s each on 16 vCPUs (AMD EPYC).", "r²SCAN relaxation of the stack in our DFT code, 10 runs (383 atoms): 450 to 1,464 s each on 16 vCPUs (AMD EPYC, Intel Xeon)."]}